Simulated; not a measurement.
{"kind": "a ferroelectric domain wall's energy and its barrier to moving", "material": "CdSe", "phase": "wurtzite (P6₃mc), whose non-polar parent has flat hexagonal layers. That phase is assumed, and needn't be the stable one, nor switch in practice", "condition": "a bulk crystal strained across its polar axis, by +3% in both directions, with c relaxed, as in a film", "wall": "180° wall on (11-20), the armchair inversion boundary", "method": "Plane-wave PAW DFT at 0 K, with no applied field and no zero-point energy, in our DFT code, whose builds are named with the runs below. The main method is r²SCAN+rVV10, on whose forces the structures were relaxed. The periodic cell has 60 sites and two walls, and is 33 Å long. Its first two vectors are the single domain's, and its third was free, under that domain's own stress, so that the energies are enthalpies. The two domains were joined at a plane and relaxed, from 3 starts. The learned potential PET-MAD then relaxed 15 shaken or shifted copies of one wall, and DFT tried 2 of the other forms that it found. The step is a climbing elastic band of 7 images, on which one wall moves by 2.22 Å to its next like place, everywhere at once. PET-MAD relaxed 4 starting paths, and DFT 1 of them, with steps that the potential proposed. All that was done again in r²SCAN and PBEsol, each from its own relaxed crystal. The values in LDA and HSE06 are single points on the main method's structures, stretched to each one's own lattice, which tend to agree better than separate relaxations would. VASP 6.6.1 repeated the main method's points, with its own PAW potentials at 600 eV, and a roughly converged run put another spin state of one structure 2.1 eV higher. Our DFT code's energies are on a 3×3×1 k-mesh through Γ, where the relaxations had it shifted, at a cutoff of 450 eV (300 in HSE06). Its search for lower electronic states was on for each of those points, which were closed shells, without spin. A real wall moves far more easily, by small nuclei and with the help of heat.", "numerical_checks": "In a few early wurtzites and PbTiO₃, VASP's wall energies and barriers on the same structures lay within 3% of these. In 19 walls a search three times as wide changed no energy by over 0.1%, and lowered no barrier by over 3.4 mJ/m² (7%). In short cells of 17 wurtzites and PbTiO₃ the RPA's wall energies lay 3 to 14% over r²SCAN's, and its barriers within 9%. In AgI, CuI and CuBr its energies were 25 to 290% higher, and its barriers up to 41%. In nine fluorites its energies lay within 3%, but for the Pbca wall's, which were about 10 mJ/m² (35 to 71%) lower, and its barriers were up to 54% higher. In longer cells GaN's values moved by under 1%, and the energy and barrier of PbTiO₃'s 90° wall by 1.5 and 11%.", "series": ["The 180° wall on (11-20), the armchair inversion boundary, in bulk CdSe that is strained across its polar axis, changing the biaxial strain"], "lab_check": "No measured barrier or binding energy was found, nor any directly measured wall energy, so those are unchecked. The main method met five of six marks on walls' structure and gap, which were set beforehand. At GaN's (10-10) wall one domain's Ga layers lie 7.5 pm along c from the other's N layers, against a measured 8 ± 1 (7% less), and the wall expands by 4.7 pm, against 0 ± 4, which is the miss (1.7% of the planes' spacing; Labat et al., doi:10.1021/acsnano.5b03857). That plane is lower than (11-20), as is seen. The gap there is unchanged within 0.4%, where luminescence suggests a fall of 0.55% (arXiv:1607.04036). That met its mark only barely, so small changes of a gap shouldn't be trusted. In GaN with 31% Sc, the steps between facing columns are 2% larger for the metals, and 15% smaller for N, than those imaged in a film that its authors modelled at that share (arXiv:2312.08645).", "wall_energy_mJ_per_m2": {"r²SCAN+rVV10": 93.1, "r²SCAN": 81.4, "PBEsol": 81.0, "LDA": 96.9, "HSE06": 76.9, "r²SCAN+rVV10 in VASP": 93.0}, "barrier_to_one_step_mJ_per_m2": {"r²SCAN+rVV10": 69.6, "r²SCAN": 70.4, "PBEsol": 75.9, "LDA": 81.5, "HSE06": 73.0, "r²SCAN+rVV10 in VASP": 69.5}, "agreement": "The methods agree on the sign of the wall's energy, and span 21% of the largest value. The methods agree on the sign of the barrier, and span 15% of the largest value.", "frame": "The wall lies in the xy plane, with the domain A above it and B below, and a step moves it upwards, so that B grows. From the non-polar parent, A's cations are shifted against its anions towards +x, and B's towards −x, and at a 90° wall both towards +z as well. A row is a line of atoms along x.", "in_r²SCAN+rVV10": {"single_domain": {"lattice_Å": {"a": 4.446, "c": 6.838}, "tensile_stress_GPa": {"a": 2.3, "c": 0.0}, "change_of_polarisation_as_the_wall_passes_by_Berry_phases_µC_per_cm2": 88.8}, "expansion_across_the_wall_pm": 11, "offset_of_A's_cation_lattice_from_B's_along_x_and_y_pm": [102, 0], "rows_across_the_wall": {"columns": "element, height above the wall (Å), shift along x (Å) from the middle of its three anions in the basal plane and the two along c", "rows": ["Cd -7.8 -0.756", "Cd -7.8 -0.756", "Cd -5.6 -0.759", "Cd -5.6 -0.759", "Cd -3.3 -0.747", "Cd -3.3 -0.747", "Cd -1.1 -0.657", "Cd -1.1 -0.657", "Cd 1.1 0.657", "Cd 1.1 0.657", "Cd 3.3 0.747", "Cd 3.3 0.747", "Cd 5.6 0.759", "Cd 5.6 0.759", "Cd 7.8 0.756", "Cd 7.8 0.756"]}, "bonds_and_charges": {"about": "An ion's neighbours are the counter-ions within 1.27 times the mean of its three shortest bonds.", "in_a_domain": {"Cd": {"ions_by_number_of_neighbours": {"4": 2}, "shortest_mean_longest_bond_Å": [2.662, 2.672, 2.677], "least_and_most_Bader_charge": [0.83, 0.83]}, "Se": {"least_and_most_Bader_charge": [-0.83, -0.83]}}, "within_2.9_Å_of_the_wall": {"Cd": {"ions_by_number_of_neighbours": {"4": 4}, "shortest_mean_longest_bond_Å": [2.651, 2.681, 2.718], "least_and_most_Bader_charge": [0.84, 0.84]}, "Se": {"least_and_most_Bader_charge": [-0.84, -0.84]}}, "the_same_at_the_top_of_the_step": {"Cd": {"ions_by_number_of_neighbours": {"4": 6}, "shortest_mean_longest_bond_Å": [2.637, 2.697, 3.317], "least_and_most_Bader_charge": [0.83, 0.85]}, "Se": {"least_and_most_Bader_charge": [-0.89, -0.82]}}}, "step": {"wall's_area_in_the_cell_Å2": 52.7, "images'_energies_meV": [0, 27, 161, 228, 159, 178, 228, 106, 0], "share_of_the_step's_dipole_by_formal_charges": [0.0, 0.04, 0.17, 0.3, 0.45, 0.57, 0.7, 0.89, 1.0], "furthest_move": "Cd, by 1.05 Å", "order": "The cell's 2 moving rows go one after another.", "field_that_would_tilt_every_image_below_the_start_to_first_order_MV_per_cm": 15.0}}, "in_r²SCAN": {"lattice_Å": {"a": 4.47, "c": 6.884}, "tensile_stress_GPa": {"a": 2.3, "c": 0.0}, "change_of_polarisation_as_the_wall_passes_by_Berry_phases_µC_per_cm2": 88.5}, "in_PBEsol": {"lattice_Å": {"a": 4.432, "c": 6.828}, "tensile_stress_GPa": {"a": 2.3, "c": 0.0}, "change_of_polarisation_as_the_wall_passes_by_Berry_phases_µC_per_cm2": 90.6}, "band_edges": {"about": "On the k-mesh, with the potentials lined up in the middles of the domains.", "r²SCAN+rVV10": {"gap_of_a_single_domain_eV": 0.962, "gap_of_the_cell_with_walls_eV": 0.965, "shifts_of_its_valence_and_conduction_edges_eV": [0.02, 0.02]}, "HSE06": {"gap_of_a_single_domain_eV": 1.374, "gap_of_the_cell_with_walls_eV": 1.375, "shifts_of_its_valence_and_conduction_edges_eV": [0.02, 0.02]}}, "structure_in_r²SCAN+rVV10": {"about": "The atoms within 5.5 Å of the plane where the domains were joined, in Å.", "cell": [[6.838, 0.0, 0.0], [0.0, 7.7, 0.0], [-0.001, 3.849, 33.563]], "atoms": ["Cd -0.519 6.306 -3.373", "Cd 2.900 1.139 -3.373", "Se 0.237 1.169 -3.392", "Se 3.656 6.276 -3.392", "Cd -0.535 2.500 -1.217", "Cd 2.883 4.946 -1.217", "Se 0.196 5.046 -1.134", "Se 3.615 2.399 -1.135", "Cd 0.514 6.349 1.229", "Cd 3.933 1.097 1.229", "Se -0.217 1.196 1.146", "Se 3.202 6.250 1.146", "Cd 0.498 2.456 3.383", "Cd 3.917 4.990 3.383", "Se -0.259 5.019 3.404", "Se 3.160 2.427 3.404"]}, "run_times": ["r²SCAN+rVV10 relaxation of the unit cell in our DFT code, with starts or steps proposed by the learned potential PET-MAD, and its Berry phases, 2 runs (4 atoms): 41 to 64 s each on 8 vCPUs (AMD EPYC).", "r²SCAN+rVV10 relaxations and elastic bands of a clean wall in our DFT code, with starts or steps proposed by the learned potential PET-MAD (60 atoms): 1,261 s on 16 vCPUs (Intel Xeon 6975P-C).", "r²SCAN+rVV10 single points in our DFT code, with a search for lower electronic states (60 atoms): 163 s on 16 vCPUs (Intel Xeon 6975P-C).", "LDA relaxation of the unit cell in our DFT code, with starts or steps proposed by the learned potential PET-MAD, and its Berry phases, 2 runs (4 atoms): 55 to 100 s each on 8 vCPUs (AMD EPYC, Intel Xeon).", "LDA single points in our DFT code, with a search for lower electronic states (60 atoms): 159 s on 16 vCPUs (Intel Xeon).", "HSE06 relaxation of the unit cell in our DFT code, with starts or steps proposed by the learned potential PET-MAD, 2 runs (4 atoms): 63 to 96 s each on 8 vCPUs (Intel Xeon).", "HSE06 single points in our DFT code, with a search for lower electronic states (60 atoms): 1,917 s on 16 vCPUs (Intel Xeon).", "r²SCAN relaxation of the unit cell in our DFT code, with starts or steps proposed by the learned potential PET-MAD, and its Berry phases, 2 runs (4 atoms): 85 to 103 s each on 8 vCPUs (Intel Xeon).", "r²SCAN relaxations and elastic bands of a clean wall in our DFT code, with starts or steps proposed by the learned potential PET-MAD (60 atoms): 1,804 s on 16 vCPUs (Intel Xeon Platinum 8488C).", "r²SCAN single points in our DFT code, with a search for lower electronic states (60 atoms): 74 s on 16 vCPUs (AMD EPYC).", "PBEsol relaxation of the unit cell in our DFT code, with starts or steps proposed by the learned potential PET-MAD, and its Berry phases, 2 runs (4 atoms): 73 to 79 s each on 8 vCPUs (Intel Xeon).", "PBEsol relaxations and elastic bands of a clean wall in our DFT code, with starts or steps proposed by the learned potential PET-MAD (60 atoms): 997 s on 16 vCPUs (AMD EPYC).", "PBEsol single points in our DFT code, with a search for lower electronic states (60 atoms): 49 s on 16 vCPUs (AMD EPYC 9R45)."]}